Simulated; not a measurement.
{"formula": "Ti2Co3Ni", "space_group": "R-3m", "property": "electric field gradients and quadrupole couplings", "method": {"name": "r²SCAN", "program": "our DFT code", "known_error": "In our tests on 74 crystals, none a known magnet or with a U, 83 quadrupole couplings lay typically 10% from the measured ones, but small ones can be far off, and in four salts with nearly degenerate d orbitals Fe's Mössbauer splittings were mostly 1.6 to 3 times too large."}, "notes": ["The gradients are for atoms at rest. Vzz is the tensor's principal value of largest size. A coupling is the size of eQVzz/h, for the isotope's tabulated quadrupole moment Q (Stone, IAEA, INDC(NDS)-0833, 2021).", "The gradient at Ni is less sure than the known error says. In our repeats of gradients over 0.3 × 10²¹ V/m² that passed our other checks, our DFT code's and VASP's sizes differed by over a quarter at 17 of 48 sites of Ni and 12 of 44 of Ir, against 4% of all others.", "The gradients are those of the magnetic state, whose order, uneven filling of the orbitals or slight distortion can give a site a gradient or an asymmetry that the structure's symmetry forbids. Where it makes a site's atoms differ, the largest is given. An NQR line leaves out the hyperfine field of that order, which would split it.", "The remaining notes are on the crystal's structure and ground state.", "r²SCAN puts the magnetic metals Cr, Fe and Co too low in energy beside many of their compounds, so one that has been made can seem unstable, most of all where that element is among its competing phases.", "r²SCAN can give a metal moments that are too large, or that the real one lacks, and can choose the wrong order."], "caution": "Some of these results are doubtful; see the notes after them.", "structure": {"cell": {"a": 4.66, "c": 11.93}, "sites": [["Ti", "6c", 0, 0, 0.3791], ["Co", "9d", 0.5, 0, 0.5], ["Ni", "3a", 0, 0, 0]], "relaxed_in": "r²SCAN", "starting_structure": "a calculated one from the Alexandria database"}, "values": {"sites": {"Ti": {"Vzz_1e21_V_per_m2": -0.09, "asymmetry": 0.0, "isotope": "49Ti", "quadrupole_coupling_size_MHz": 0.542, "highest_NQR_line_MHz": 0.116}, "Co": {"Vzz_1e21_V_per_m2": -3.41, "asymmetry": 0.77, "Vzz_axis": "at 40° to its shortest bond (to Co)", "isotope": "59Co", "quadrupole_coupling_size_MHz": 34.6, "highest_NQR_line_MHz": 6.94}, "Ni": {"Vzz_1e21_V_per_m2": -3.75, "asymmetry": 0.0, "isotope": "61Ni", "quadrupole_coupling_size_MHz": 14.7, "highest_NQR_line_MHz": 7.34}}}, "ground_state": {"method": "r²SCAN", "program": "our DFT code", "energy_above_hull_meV_per_atom": 72, "magnetic_order": "ferrimagnetic"}, "notes_on_the_results": {"notes": ["By Löwdin's projections, Co's d orbitals hold 7.78 electrons, and dxy + dx²−y² − (dxz + dyz)/2 − dz² is +0.02, with z along the axis of Vzz. These counts move charge from anions to cations, so they compare only between sites with like neighbours, and to about 0.03 electron. A positive imbalance makes Vzz more positive, but uneven p orbitals, which aren't counted, often outweigh it.", "At Ti and Ni, a coarser mesh of k-points may change the gradient by up to a quarter, or by 0.04 × 10²¹ V/m² where it is small."]}, "run_times": {"this_property": ["Our DFT code, r²SCAN single point with electric field gradients, 2 runs (6 atoms, spin-polarised): 40 s (14×14×14 k-mesh) and 99 s (5,488 k-points) on 16 vCPUs (Intel Xeon).", "Our DFT code, r²SCAN single point (6 atoms, 11×11×11 k-mesh, spin-polarised): 41 s on 4 vCPUs (AMD EPYC).", "Together these used 40 vCPU-minutes."]}}